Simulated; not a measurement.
{"material": "amorphous Zn₀.₇Be₀.₃O₀.₆₁N₀.₂₆ on Ge", "family": "amorphous insulators on silicon, germanium and other cubic channels", "design": {"channel": "Ge", "host": "Zn", "guest": "Be", "share": 0.3, "nitrogen": 0.3}, "what": "one periodic stack of amorphous Zn₀.₇Be₀.₃O₀.₆₁N₀.₂₆ and Ge(001), with two interfaces", "formula": "Be30Zn70Ge88N30O71", "method": "A stack is periodic, with two abrupt interfaces on Ge(001), and has no native oxide, interlayer, hydrogen or fixed charge. The insulator has just enough extra anions to take the electrons of the faces' cut bonds. The insulator was melted and quenched between the faces by the learned potential PET-MAD, with every mass set to 25 u, under restraints that keep the channel whole, its back bonds free of anions, the anions apart and the film unpolarised. Then r²SCAN relaxed it for up to about eight steps at one k-point, with the channel's inner planes held, and lined up the two sides by the potentials at their atoms. The insulator's edges are medians over 6 cells of the glass alone, which PET-MAD quenched and r²SCAN relaxed. They are from PBE0 with 1/ε∞ of exact exchange, in one snapshot of PET-MAD's zero-point and 300 K vibrations. The channel's edges are HSE06's at r²SCAN's lattice, with the valence edge raised as spin–orbit coupling raises r²SCAN's. The code is our DFT code, but for the channel's lattice and spin–orbit shift and the glass's ε∞, which are VASP's.", "check_against_measurements": {"summary": "This method failed its check, against internal photoemission from one group on 12 channels and photoemission from seven groups on silicon. Between channels, a change in the insulator's conduction edge over the channel's valence edge was 0.68 eV off (root mean square), where 0.5 was allowed and predicting no change gives 0.70. A change of insulator was 0.69 eV off for electrons, against 0.64, and 0.87 for holes, against 0.92. Without silica, both were about twice as far off as predicting no change. Against internal photoemission, the conduction edges of insulators other than silica lay 0.5 eV too low on silicon, on average, and 0.5 eV too high on germanium. Barriers for holes were 0.7 eV too high on average, and Al₂O₃'s and HfO₂'s on silicon 0.9 to 2.3 eV too high. Nine of the alloy channels weren't compared, SiGe among them. The channel's gap, which the barrier for electrons subtracts, is unchecked, as are the density, the permittivity and the bonds.", "properties": {}}, "caveats": ["The potential feels no long-range field, and it sets where the ions near the interface end up, and so the interface's dipole. Melting eight pairs again in r²SCAN moved their mean barriers by up to 0.7 eV, and the standard errors leave that out.", "A stack has a gap if r²SCAN gives it over 0.3 eV at its one k-point. The others are averaged in, and the mean is unsound if they are the majority.", "By our own rule, a cell is partly crystallised if its cations' strongest Bragg peak is over half a perfect crystal's. Glassy ones have 0.15 to 0.4 of it, and some lie between.", "The hybrid's gaps of these glasses can miss those of real films by about 2 eV either way. Silica's is 9.9 eV against a measured 8.9 (Afanas'ev and Stesmans, 2000)."], "this_stack": {"electron_barrier_ev": 0.423, "hole_barrier_ev": 1.811, "r2scan_gap_at_one_k_point_ev": 0.446}, "mean_of_all_stacks": {"electron_barrier_ev": null, "hole_barrier_ev": null, "percent_with_a_gap": 40.0}, "partly_crystallised": false, "strongest_bragg_peak_of_the_cations": 0.103, "mean_atom_of_the_channel_faces": {"bonds_to_insulator_anions": 1.938, "bonds_to_insulator_cations": 0.312, "bonds_along_the_face": 0.0, "share_with_under_four_bonds": 0.0}, "largest_force_left_ev_angstrom": 0.273, "quench_ps": 15.0, "structure_from_learned_potential": {"lattice_angstrom": [[11.361, 0.0, 0.0], [0.0, 11.361, 0.0], [0.0, 0.0, 36.724]], "sites_fractional": [["Ge", 0.9676, 0.9874, 0.3885], ["Ge", 0.2637, 0.2638, 0.3993], ["Ge", 0.0001, 0.4987, 0.3791], ["Ge", 0.221, 0.7201, 0.3819], ["Ge", 0.4941, 0.9818, 0.3885], ["Ge", 0.8127, 0.294, 0.3967], ["Ge", 0.4755, 0.466, 0.3876], ["Ge", 0.7851, 0.7639, 0.3905], ["Ge", 0.139, 0.3644, 0.3494], ["Ge", 0.3717, 0.1279, 0.3539], ["Ge", 0.1172, 0.8817, 0.349], ["Ge", 0.3765, 0.6154, 0.3475], ["Ge", 0.639, 0.3665, 0.3535], ["Ge", 0.8762, 0.1382, 0.3489], ["Ge", 0.634, 0.8699, 0.3507], ["Ge", 0.8766, 0.6321, 0.3446], ["Ge", 0.0058, 0.2509, 0.3096], ["Ge", 0.2525, 0.0035, 0.3118], ["Ge", 0.003, 0.7546, 0.3082], ["Ge", 0.249, 0.4964, 0.3089], ["Ge", 0.5027, 0.2483, 0.3129], ["Ge", 0.7499, 0.004, 0.3112], ["Ge", 0.5036, 0.7503, 0.3112], ["Ge", 0.7464, 0.4995, 0.3109], ["Ge", 0.125, 0.125, 0.2707], ["Ge", 0.375, 0.375, 0.2707], ["Ge", 0.125, 0.625, 0.2707], ["Ge", 0.375, 0.875, 0.2707], ["Ge", 0.625, 0.125, 0.2707], ["Ge", 0.875, 0.375, 0.2707], ["Ge", 0.625, 0.625, 0.2707], ["Ge", 0.875, 0.875, 0.2707], ["Ge", 0.0, 0.0, 0.232], ["Ge", 0.25, 0.25, 0.232], ["Ge", 0.0, 0.5, 0.232], ["Ge", 0.25, 0.75, 0.232], ["Ge", 0.5, 0.0, 0.232], ["Ge", 0.75, 0.25, 0.232], ["Ge", 0.5, 0.5, 0.232], ["Ge", 0.75, 0.75, 0.232], ["Ge", 0.125, 0.375, 0.1933], ["Ge", 0.375, 0.125, 0.1933], ["Ge", 0.125, 0.875, 0.1933], ["Ge", 0.375, 0.625, 0.1933], ["Ge", 0.625, 0.375, 0.1933], ["Ge", 0.875, 0.125, 0.1933], ["Ge", 0.625, 0.875, 0.1933], ["Ge", 0.875, 0.625, 0.1933], ["Ge", 0.0, 0.25, 0.1547], ["Ge", 0.25, 0.0, 0.1547], ["Ge", 0.0, 0.75, 0.1547], ["Ge", 0.25, 0.5, 0.1547], ["Ge", 0.5, 0.25, 0.1547], ["Ge", 0.75, 0.0, 0.1547], ["Ge", 0.5, 0.75, 0.1547], ["Ge", 0.75, 0.5, 0.1547], ["Ge", 0.125, 0.125, 0.116], ["Ge", 0.375, 0.375, 0.116], ["Ge", 0.125, 0.625, 0.116], ["Ge", 0.375, 0.875, 0.116], ["Ge", 0.625, 0.125, 0.116], ["Ge", 0.875, 0.375, 0.116], ["Ge", 0.625, 0.625, 0.116], ["Ge", 0.875, 0.875, 0.116], ["Ge", 0.9967, 0.0035, 0.0783], ["Ge", 0.2565, 0.2455, 0.0787], ["Ge", 0.9974, 0.504, 0.0763], ["Ge", 0.2499, 0.7509, 0.0765], ["Ge", 0.4962, 0.0035, 0.0747], ["Ge", 0.7425, 0.2591, 0.0766], ["Ge", 0.501, 0.499, 0.0769], ["Ge", 0.7451, 0.7546, 0.0758], ["Ge", 0.135, 0.3755, 0.0436], ["Ge", 0.3702, 0.1281, 0.0347], ["Ge", 0.1183, 0.8753, 0.0402], ["Ge", 0.3798, 0.6262, 0.0389], ["Ge", 0.6233, 0.3832, 0.0343], ["Ge", 0.871, 0.1345, 0.0418], ["Ge", 0.6208, 0.8826, 0.0349], ["Ge", 0.8663, 0.6255, 0.0368], ["Ge", 0.017, 0.2482, 0.007], ["Ge", 0.2084, 0.0244, 0.0001], ["Ge", 0.9713, 0.7745, 0.0015], ["Ge", 0.2707, 0.4796, 0.0032], ["Ge", 0.4848, 0.2689, 0.9952], ["Ge", 0.7709, 0.9994, 0.9998], ["Ge", 0.5162, 0.7307, 0.9985], ["Ge", 0.7226, 0.5341, 0.9933], ["Zn", 0.3404, 0.4355, 0.928], ["O", 0.8132, 0.7422, 0.5537], ["Zn", 0.0896, 0.548, 0.522], ["N", 0.3911, 0.4078, 0.8807], ["O", 0.8685, 0.6454, 0.4893], ["Zn", 0.8897, 0.0973, 0.5722], ["O", 0.4419, 0.109, 0.685], ["Zn", 0.9658, 0.8461, 0.6507], ["Zn", 0.9082, 0.3825, 0.587], ["Zn", 0.6276, 0.4779, 0.5013], ["N", 0.6332, 0.1734, 0.4859], ["N", 0.761, 0.4015, 0.4836], ["Zn", 0.1787, 0.4098, 0.7591], ["Be", 0.9323, 0.9429, 0.5095], ["O", 0.7555, 0.8052, 0.7111], ["N", 0.8804, 0.8945, 0.9826], ["Zn", 0.6155, 0.1074, 0.9304], ["N", 0.9096, 0.5215, 0.6191], ["Be", 0.4123, 0.7312, 0.9208], ["Be", 0.3576, 0.7792, 0.5641], ["Be", 0.86, 0.8532, 0.5741], ["Be", 0.3978, 0.2788, 0.8034], ["Zn", 0.2966, 0.272, 0.8675], ["O", 0.3173, 0.399, 0.793], ["Be", 0.8215, 0.2173, 0.6392], ["O", 0.6503, 0.1613, 0.7109], ["O", 0.2195, 0.513, 0.958], ["Zn", 0.3773, 0.7413, 0.7258], ["Zn", 0.9637, 0.9171, 0.8016], ["O", 0.8421, 0.8815, 0.6157], ["O", 0.6553, 0.4096, 0.8705], ["Zn", 0.0384, 0.3438, 0.9031], ["Zn", 0.5903, 0.1232, 0.837], ["Zn", 0.195, 0.1566, 0.7829], ["O", 0.975, 0.3608, 0.9758], ["Zn", 0.1057, 0.1847, 0.4398], ["Be", 0.9331, 0.9291, 0.4514], ["O", 0.2882, 0.7468, 0.9076], ["Be", 0.6186, 0.8548, 0.7094], ["Be", 0.9973, 0.1046, 0.6811], ["Zn", 0.3518, 0.6299, 0.4978], ["Zn", 0.0636, 0.6466, 0.7727], ["O", 0.252, 0.7267, 0.4304], ["O", 0.4848, 0.2544, 0.7691], ["Be", 0.5262, 0.373, 0.866], ["Zn", 0.0605, 0.5593, 0.948], ["O", 0.9223, 0.6967, 0.6742], ["N", 0.5606, 0.9553, 0.743], ["Zn", 0.0597, 0.9557, 0.8682], ["Zn", 0.8267, 0.5271, 0.4517], ["Zn", 0.3188, 0.3752, 0.5205], ["Zn", 0.8142, 0.2029, 0.7089], ["Zn", 0.6621, 0.1779, 0.5892], ["Zn", 0.7613, 0.9688, 0.6515], ["Zn", 0.1615, 0.1121, 0.9291], ["O", 0.8639, 0.108, 0.6621], ["O", 0.5005, 0.6042, 0.6442], ["Zn", 0.1549, 0.5785, 0.6956], ["Zn", 0.7948, 0.4609, 0.896], ["Be", 0.9018, 0.1328, 0.4573], ["Zn", 0.3041, 0.1344, 0.7121], ["Zn", 0.4445, 0.7562, 0.6525], ["O", 0.2547, 0.296, 0.722], ["Zn", 0.3959, 0.9673, 0.7512], ["Zn", 0.5735, 0.8756, 0.7911], ["Be", 0.9797, 0.7179, 0.4837], ["O", 0.3469, 0.8022, 0.7721], ["O", 0.0857, 0.7129, 0.6301], ["N", 0.3774, 0.3683, 0.4151], ["O", 0.8403, 0.6301, 0.7743], ["Zn", 0.692, 0.0282, 0.5035], ["Zn", 0.8534, 0.1381, 0.9135], ["Zn", 0.5917, 0.5816, 0.69], ["Zn", 0.4974, 0.2226, 0.506], ["Be", 0.7256, 0.2732, 0.4709], ["Zn", 0.1971, 0.8781, 0.7861], ["O", 0.4238, 0.7757, 0.962], ["N", 0.2326, 0.9692, 0.9522], ["Zn", 0.9167, 0.7635, 0.9181], ["O", 0.9896, 0.2261, 0.4766], ["O", 0.2476, 0.5075, 0.5076], ["Zn", 0.8744, 0.7792, 0.7459], ["O", 0.2386, 0.7972, 0.584], ["Zn", 0.6044, 0.3058, 0.6873], ["O", 0.4462, 0.741, 0.4687], ["N", 0.7004, 0.1874, 0.7971], ["Zn", 0.658, 0.7256, 0.9284], ["O", 0.7222, 0.0977, 0.88], ["O", 0.425, 0.892, 0.5755], ["O", 0.473, 0.4039, 0.4914], ["O", 0.0869, 0.1948, 0.6621], ["N", 0.9005, 0.4253, 0.411], ["Zn", 0.5464, 0.7771, 0.5226], ["Zn", 0.9831, 0.0068, 0.9617], ["Be", 0.5635, 0.0542, 0.7006], ["Zn", 0.3611, 0.1286, 0.5756], ["N", 0.0923, 0.1288, 0.9821], ["Zn", 0.6721, 0.5865, 0.7792], ["Zn", 0.3787, 0.5067, 0.657], ["O", 0.1069, 0.607, 0.4008], ["Be", 0.8013, 0.6872, 0.692], ["O", 0.8529, 0.3302, 0.8269], ["Zn", 0.0369, 0.6214, 0.8645], ["Zn", 0.3442, 0.0124, 0.8336], ["Be", 0.1441, 0.646, 0.4409], ["O", 0.084, 0.6367, 0.4755], ["Be", 0.6504, 0.131, 0.4422], ["Zn", 0.8909, 0.4984, 0.7312], ["Zn", 0.7766, 0.9365, 0.8757], ["Zn", 0.2326, 0.778, 0.8595], ["N", 0.197, 0.9315, 0.8373], ["Zn", 0.5213, 0.8832, 0.8759], ["O", 0.6754, 0.4164, 0.7931], ["Zn", 0.8029, 0.4803, 0.6562], ["O", 0.523, 0.5218, 0.4316], ["O", 0.759, 0.3119, 0.663], ["O", 0.9845, 0.8524, 0.4837], ["Zn", 0.1924, 0.8273, 0.6623], ["O", 0.2226, 0.4702, 0.6596], ["O", 0.52, 0.7257, 0.8954], ["Zn", 0.9104, 0.6164, 0.5743], ["Zn", 0.6871, 0.6963, 0.8515], ["O", 0.7805, 0.4689, 0.9524], ["N", 0.8799, 0.8713, 0.4111], ["O", 0.533, 0.9666, 0.9219], ["Be", 0.9782, 0.6289, 0.6408], ["Zn", 0.5916, 0.6691, 0.4518], ["O", 0.3529, 0.8913, 0.6432], ["N", 0.754, 0.5551, 0.7015], ["Zn", 0.8223, 0.1566, 0.8333], ["N", 0.7699, 0.7804, 0.8925], ["N", 0.7772, 0.2003, 0.4347], ["Zn", 0.1716, 0.3251, 0.6747], ["O", 0.5102, 0.2865, 0.8331], ["Be", 0.8695, 0.3674, 0.9514], ["Zn", 0.476, 0.0231, 0.6396], ["O", 0.8509, 0.02, 0.4841], ["Zn", 0.3927, 0.9437, 0.9444], ["O", 0.4161, 0.6898, 0.5415], ["Be", 0.3726, 0.7918, 0.4374], ["N", 0.6291, 0.6477, 0.974], ["O", 0.5276, 0.7452, 0.7034], ["O", 0.0696, 0.2698, 0.7816], ["O", 0.5217, 0.2247, 0.9518], ["N", 0.0746, 0.9577, 0.6733], ["Zn", 0.43, 0.6982, 0.8099], ["O", 0.9976, 0.0418, 0.9099], ["N", 0.2328, 0.036, 0.5932], ["O", 0.5667, 0.0482, 0.4244], ["O", 0.3997, 0.8721, 0.4059], ["O", 0.7938, 0.5569, 0.843], ["Be", 0.5905, 0.2971, 0.796], ["O", 0.6465, 0.6497, 0.5055], ["O", 0.874, 0.3042, 0.9138], ["N", 0.0684, 0.5214, 0.736], ["N", 0.948, 0.9588, 0.5535], ["O", 0.0652, 0.6622, 0.5597], ["N", 0.0291, 0.8317, 0.764], ["O", 0.8633, 0.3189, 0.7502], ["O", 0.3798, 0.3841, 0.9809], ["O", 0.3631, 0.2286, 0.5346], ["Zn", 0.3265, 0.4913, 0.8387], ["O", 0.2895, 0.6486, 0.8301], ["N", 0.8205, 0.2268, 0.5942], ["Zn", 0.0024, 0.3955, 0.8121], ["Be", 0.5308, 0.9687, 0.5667], ["O", 0.9921, 0.5066, 0.9026], ["N", 0.237, 0.0296, 0.7505], ["N", 0.0289, 0.7223, 0.9575], ["O", 0.7306, 0.6643, 0.4237], ["N", 0.5954, 0.7115, 0.8063], ["O", 0.6118, 0.953, 0.6727], ["Be", 0.977, 0.2376, 0.7516], ["O", 0.6113, 0.9276, 0.5354], ["Zn", 0.6295, 0.0981, 0.7612], ["O", 0.4917, 0.4249, 0.6956], ["Be", 0.7771, 0.6843, 0.5164], ["O", 0.267, 0.7032, 0.6899], ["Be", 0.7801, 0.3119, 0.7863], ["Zn", 0.4103, 0.3561, 0.7358], ["Be", 0.733, 0.4289, 0.8347], ["Be", 0.134, 0.7142, 0.5902], ["Zn", 0.9168, 0.3536, 0.5003], ["Zn", 0.1557, 0.0647, 0.6371], ["N", 0.527, 0.0912, 0.5923], ["Be", 0.8847, 0.5873, 0.8125], ["N", 0.006, 0.0499, 0.4318], ["O", 0.9005, 0.9997, 0.8386], ["Be", 0.4485, 0.4225, 0.4506], ["O", 0.052, 0.7797, 0.8823], ["O", 0.9774, 0.4309, 0.5418], ["Zn", 0.1665, 0.8068, 0.9378], ["N", 0.0241, 0.5609, 0.8175], ["O", 0.7612, 0.091, 0.9592], ["Be", 0.3097, 0.9096, 0.6008], ["O", 0.9758, 0.1305, 0.7255], ["N", 0.5088, 0.974, 0.8331], ["O", 0.17, 0.2493, 0.9008], ["Zn", 0.0877, 0.9635, 0.7263], ["Zn", 0.1071, 0.9702, 0.5672], ["O", 0.3062, 0.1831, 0.8228]]}, "structure_after_r2scan": {"lattice_angstrom": [[11.361, 0.0, 0.0], [0.0, 11.361, 0.0], [0.0, 0.0, 36.724]], "sites_fractional": [["Ge", 0.9653, 0.9865, 0.3886], ["Ge", 0.257, 0.2621, 0.4005], ["Ge", 0.9949, 0.4975, 0.3799], ["Ge", 0.2144, 0.7157, 0.3826], ["Ge", 0.4892, 0.9775, 0.3891], ["Ge", 0.807, 0.2887, 0.3967], ["Ge", 0.4716, 0.4639, 0.3884], ["Ge", 0.7782, 0.7641, 0.3902], ["Ge", 0.1365, 0.3648, 0.3495], ["Ge", 0.3678, 0.1261, 0.3539], ["Ge", 0.1151, 0.8798, 0.3496], ["Ge", 0.374, 0.6154, 0.3484], ["Ge", 0.635, 0.367, 0.3535], ["Ge", 0.8748, 0.1369, 0.3484], ["Ge", 0.63, 0.8713, 0.3496], ["Ge", 0.8734, 0.6322, 0.3445], ["Ge", 0.0046, 0.2508, 0.3096], ["Ge", 0.2507, 0.0016, 0.3118], ["Ge", 0.0017, 0.7535, 0.3085], ["Ge", 0.2482, 0.4957, 0.3093], ["Ge", 0.501, 0.2463, 0.3132], ["Ge", 0.7492, 0.0036, 0.3109], ["Ge", 0.5015, 0.7489, 0.311], ["Ge", 0.7452, 0.498, 0.3107], ["Ge", 0.125, 0.125, 0.2707], ["Ge", 0.375, 0.375, 0.2707], ["Ge", 0.125, 0.625, 0.2707], ["Ge", 0.375, 0.875, 0.2707], ["Ge", 0.625, 0.125, 0.2707], ["Ge", 0.875, 0.375, 0.2707], ["Ge", 0.625, 0.625, 0.2707], ["Ge", 0.875, 0.875, 0.2707], ["Ge", 0.0, 0.0, 0.232], ["Ge", 0.25, 0.25, 0.232], ["Ge", 0.0, 0.5, 0.232], ["Ge", 0.25, 0.75, 0.232], ["Ge", 0.5, 0.0, 0.232], ["Ge", 0.75, 0.25, 0.232], ["Ge", 0.5, 0.5, 0.232], ["Ge", 0.75, 0.75, 0.232], ["Ge", 0.125, 0.375, 0.1933], ["Ge", 0.375, 0.125, 0.1933], ["Ge", 0.125, 0.875, 0.1933], ["Ge", 0.375, 0.625, 0.1933], ["Ge", 0.625, 0.375, 0.1933], ["Ge", 0.875, 0.125, 0.1933], ["Ge", 0.625, 0.875, 0.1933], ["Ge", 0.875, 0.625, 0.1933], ["Ge", 0.0, 0.25, 0.1547], ["Ge", 0.25, 0.0, 0.1547], ["Ge", 0.0, 0.75, 0.1547], ["Ge", 0.25, 0.5, 0.1547], ["Ge", 0.5, 0.25, 0.1547], ["Ge", 0.75, 0.0, 0.1547], ["Ge", 0.5, 0.75, 0.1547], ["Ge", 0.75, 0.5, 0.1547], ["Ge", 0.125, 0.125, 0.116], ["Ge", 0.375, 0.375, 0.116], ["Ge", 0.125, 0.625, 0.116], ["Ge", 0.375, 0.875, 0.116], ["Ge", 0.625, 0.125, 0.116], ["Ge", 0.875, 0.375, 0.116], ["Ge", 0.625, 0.625, 0.116], ["Ge", 0.875, 0.875, 0.116], ["Ge", 0.9969, 0.0027, 0.0775], ["Ge", 0.2573, 0.2444, 0.0783], ["Ge", 0.9988, 0.502, 0.0769], ["Ge", 0.2508, 0.7506, 0.0764], ["Ge", 0.4976, 0.0017, 0.0749], ["Ge", 0.745, 0.2552, 0.0764], ["Ge", 0.5, 0.4991, 0.0767], ["Ge", 0.7478, 0.7507, 0.0766], ["Ge", 0.1363, 0.3761, 0.0429], ["Ge", 0.3683, 0.1222, 0.0337], ["Ge", 0.1165, 0.8707, 0.0393], ["Ge", 0.3805, 0.6276, 0.0374], ["Ge", 0.6228, 0.3796, 0.0349], ["Ge", 0.8718, 0.1326, 0.0389], ["Ge", 0.6267, 0.8789, 0.0362], ["Ge", 0.8654, 0.619, 0.0374], ["Ge", 0.0206, 0.2492, 0.0058], ["Ge", 0.2028, 0.0206, 0.9986], ["Ge", 0.9731, 0.7603, 0.0012], ["Ge", 0.2734, 0.478, 0.0015], ["Ge", 0.4844, 0.2654, 0.9965], ["Ge", 0.7774, 0.9843, 0.999], ["Ge", 0.5235, 0.7326, 0.9988], ["Ge", 0.7219, 0.5274, 0.9938], ["Zn", 0.3406, 0.4219, 0.9272], ["O", 0.8202, 0.7235, 0.5531], ["Zn", 0.0891, 0.5497, 0.5258], ["N", 0.3897, 0.3889, 0.88], ["O", 0.8659, 0.6426, 0.4853], ["Zn", 0.8836, 0.083, 0.5728], ["O", 0.4736, 0.1082, 0.6844], ["Zn", 0.9775, 0.8105, 0.653], ["Zn", 0.8906, 0.3666, 0.5883], ["Zn", 0.6187, 0.4698, 0.5022], ["N", 0.6295, 0.1656, 0.4866], ["N", 0.7539, 0.3964, 0.484], ["Zn", 0.1909, 0.3898, 0.754], ["Be", 0.9267, 0.9369, 0.5087], ["O", 0.766, 0.7878, 0.7158], ["N", 0.8866, 0.8814, 0.9808], ["Zn", 0.5885, 0.0804, 0.9339], ["N", 0.8941, 0.4982, 0.622], ["Be", 0.4258, 0.734, 0.9229], ["Be", 0.3764, 0.7279, 0.573], ["Be", 0.8675, 0.8325, 0.5744], ["Be", 0.4171, 0.2609, 0.8039], ["Zn", 0.2935, 0.2565, 0.8655], ["O", 0.3379, 0.386, 0.7901], ["Be", 0.8179, 0.1999, 0.6399], ["O", 0.6714, 0.1374, 0.7137], ["O", 0.2206, 0.5046, 0.9561], ["Zn", 0.3921, 0.7135, 0.7265], ["Zn", 0.9886, 0.8888, 0.8012], ["O", 0.8586, 0.8527, 0.6168], ["O", 0.6491, 0.423, 0.8702], ["Zn", 0.0123, 0.3209, 0.8913], ["Zn", 0.6044, 0.101, 0.8382], ["Zn", 0.2144, 0.1386, 0.7801], ["O", 0.9783, 0.3656, 0.9745], ["Zn", 0.0984, 0.186, 0.4417], ["Be", 0.9248, 0.9297, 0.4515], ["O", 0.3019, 0.7585, 0.9099], ["Be", 0.6315, 0.8363, 0.7104], ["Be", 0.0003, 0.1041, 0.6802], ["Zn", 0.348, 0.6133, 0.4998], ["Zn", 0.0832, 0.6216, 0.7696], ["O", 0.2471, 0.7246, 0.4306], ["O", 0.5042, 0.2364, 0.7698], ["Be", 0.5279, 0.3607, 0.8662], ["Zn", 0.0475, 0.5206, 0.9516], ["O", 0.9115, 0.6702, 0.6756], ["N", 0.5744, 0.9389, 0.7419], ["Zn", 0.0664, 0.9401, 0.869], ["Zn", 0.8185, 0.5194, 0.451], ["Zn", 0.3148, 0.3633, 0.5242], ["Zn", 0.8224, 0.2021, 0.7117], ["Zn", 0.6542, 0.1592, 0.5886], ["Zn", 0.7804, 0.9493, 0.6514], ["Zn", 0.1448, 0.112, 0.9266], ["O", 0.8763, 0.0927, 0.6594], ["O", 0.5149, 0.5836, 0.643], ["Zn", 0.1586, 0.5553, 0.6848], ["Zn", 0.7989, 0.4522, 0.895], ["Be", 0.8956, 0.1309, 0.4581], ["Zn", 0.3348, 0.1153, 0.7131], ["Zn", 0.46, 0.7365, 0.6537], ["O", 0.2767, 0.2746, 0.721], ["Zn", 0.4121, 0.9436, 0.754], ["Zn", 0.5949, 0.8514, 0.7883], ["Be", 0.9778, 0.7153, 0.4827], ["O", 0.3611, 0.7775, 0.7719], ["O", 0.0942, 0.6523, 0.6391], ["N", 0.3717, 0.3662, 0.4146], ["O", 0.869, 0.6148, 0.7737], ["Zn", 0.6849, 0.0182, 0.5041], ["Zn", 0.8371, 0.1201, 0.9165], ["Zn", 0.5957, 0.5557, 0.6897], ["Zn", 0.4955, 0.2139, 0.5086], ["Be", 0.7204, 0.2675, 0.4718], ["Zn", 0.2147, 0.8523, 0.7877], ["O", 0.4406, 0.7907, 0.962], ["N", 0.1997, 0.9543, 0.9513], ["Zn", 0.9225, 0.7312, 0.9178], ["O", 0.9813, 0.2247, 0.4784], ["O", 0.2391, 0.4922, 0.5097], ["Zn", 0.8981, 0.7668, 0.7456], ["O", 0.2685, 0.7363, 0.5987], ["Zn", 0.5876, 0.2616, 0.6881], ["O", 0.4374, 0.73, 0.4705], ["N", 0.7183, 0.1691, 0.7996], ["Zn", 0.6673, 0.7038, 0.9268], ["O", 0.7302, 0.0673, 0.8779], ["O", 0.4382, 0.8501, 0.579], ["O", 0.4643, 0.3946, 0.4922], ["O", 0.1051, 0.1662, 0.6604], ["N", 0.8944, 0.4209, 0.4103], ["Zn", 0.5425, 0.7575, 0.5255], ["Zn", 0.0026, 0.9807, 0.9591], ["Be", 0.588, 0.0315, 0.7022], ["Zn", 0.3567, 0.0992, 0.5754], ["N", 0.0922, 0.1302, 0.9801], ["Zn", 0.6976, 0.5757, 0.7649], ["Zn", 0.3885, 0.4914, 0.6568], ["O", 0.0996, 0.6054, 0.4024], ["Be", 0.7989, 0.6678, 0.6973], ["O", 0.8934, 0.2909, 0.8311], ["Zn", 0.0473, 0.5994, 0.8641], ["Zn", 0.3548, 0.9986, 0.8336], ["Be", 0.142, 0.6441, 0.4428], ["O", 0.0888, 0.6394, 0.4789], ["Be", 0.6462, 0.1257, 0.4431], ["Zn", 0.9104, 0.4783, 0.7325], ["Zn", 0.792, 0.9116, 0.8762], ["Zn", 0.245, 0.7644, 0.8603], ["N", 0.2045, 0.917, 0.8375], ["Zn", 0.5253, 0.8704, 0.8724], ["O", 0.6951, 0.3956, 0.7951], ["Zn", 0.7941, 0.4571, 0.6619], ["O", 0.5196, 0.5139, 0.4329], ["O", 0.755, 0.2897, 0.6655], ["O", 0.9803, 0.8496, 0.4821], ["Zn", 0.2159, 0.7971, 0.6649], ["O", 0.2387, 0.4359, 0.6537], ["O", 0.528, 0.7232, 0.8964], ["Zn", 0.9095, 0.5958, 0.5765], ["Zn", 0.7103, 0.6825, 0.8463], ["O", 0.7797, 0.4628, 0.9527], ["N", 0.8727, 0.8729, 0.4101], ["O", 0.4785, 0.9918, 0.9084], ["Be", 0.9678, 0.5946, 0.6445], ["Zn", 0.5861, 0.6637, 0.4528], ["O", 0.3712, 0.8778, 0.6467], ["N", 0.7526, 0.5373, 0.7106], ["Zn", 0.8427, 0.1251, 0.8336], ["N", 0.7809, 0.7528, 0.8907], ["N", 0.7712, 0.1968, 0.435], ["Zn", 0.1971, 0.2934, 0.6733], ["O", 0.5252, 0.2703, 0.8343], ["Be", 0.8678, 0.3605, 0.9512], ["Zn", 0.4912, 0.0039, 0.6409], ["O", 0.8454, 0.0146, 0.4832], ["Zn", 0.3561, 0.9305, 0.9355], ["O", 0.4246, 0.6508, 0.5439], ["Be", 0.369, 0.7847, 0.4387], ["N", 0.6295, 0.6411, 0.974], ["O", 0.5432, 0.7252, 0.7039], ["O", 0.0938, 0.2546, 0.7787], ["O", 0.5266, 0.2207, 0.9536], ["N", 0.0929, 0.9165, 0.6728], ["Zn", 0.4549, 0.6793, 0.81], ["O", 0.9861, 0.0274, 0.9081], ["N", 0.2372, 0.9898, 0.5916], ["O", 0.5625, 0.0452, 0.4243], ["O", 0.4004, 0.8645, 0.4068], ["O", 0.8139, 0.5387, 0.8413], ["Be", 0.611, 0.2771, 0.7976], ["O", 0.6477, 0.641, 0.5047], ["O", 0.8634, 0.2863, 0.9162], ["N", 0.086, 0.5038, 0.7302], ["N", 0.9419, 0.9458, 0.5527], ["O", 0.0697, 0.6534, 0.5672], ["N", 0.0553, 0.8083, 0.7623], ["O", 0.8813, 0.3094, 0.7542], ["O", 0.3819, 0.3803, 0.9806], ["O", 0.3644, 0.2184, 0.5388], ["Zn", 0.3335, 0.4755, 0.8367], ["O", 0.3164, 0.6383, 0.8332], ["N", 0.8106, 0.2112, 0.5946], ["Zn", 0.0271, 0.3718, 0.8127], ["Be", 0.5312, 0.9417, 0.5681], ["O", 0.9846, 0.4882, 0.9013], ["N", 0.2565, 0.0095, 0.7487], ["N", 0.0266, 0.6909, 0.9587], ["O", 0.7179, 0.6629, 0.4214], ["N", 0.62, 0.6854, 0.8011], ["O", 0.6299, 0.9333, 0.6727], ["Be", 0.9928, 0.2261, 0.7517], ["O", 0.6081, 0.9105, 0.5348], ["Zn", 0.6432, 0.0804, 0.7636], ["O", 0.4993, 0.4046, 0.6963], ["Be", 0.7795, 0.672, 0.5154], ["O", 0.2979, 0.6658, 0.6872], ["Be", 0.8029, 0.2936, 0.7921], ["Zn", 0.4247, 0.3507, 0.74], ["Be", 0.7169, 0.4427, 0.8339], ["Be", 0.1488, 0.6708, 0.5997], ["Zn", 0.9087, 0.3541, 0.5024], ["Zn", 0.1639, 0.0292, 0.6369], ["N", 0.5228, 0.0664, 0.5917], ["Be", 0.9061, 0.5647, 0.8111], ["N", 0.0006, 0.0508, 0.4319], ["O", 0.9137, 0.9652, 0.8373], ["Be", 0.4425, 0.4152, 0.4515], ["O", 0.0662, 0.7566, 0.8837], ["O", 0.9613, 0.4377, 0.5444], ["Zn", 0.1591, 0.7752, 0.937], ["N", 0.0479, 0.5383, 0.8163], ["O", 0.7382, 0.0586, 0.9574], ["Be", 0.3229, 0.8714, 0.6042], ["O", 0.9823, 0.1298, 0.7225], ["N", 0.5193, 0.9539, 0.8277], ["O", 0.1508, 0.2324, 0.8916], ["Zn", 0.1172, 0.9365, 0.7245], ["Zn", 0.0987, 0.954, 0.5675], ["O", 0.3204, 0.1687, 0.8211]]}, "definitions": "The barrier for holes is the channel's valence edge less the insulator's, and that for electrons is the insulator's conduction edge less the channel's. By our own rule, the glass's valence edge passes over one filled level for every 20 anions, which in oxides usually puts it 0.2 to 0.7 eV under the highest, and with nitrogen can put it further. Its conduction edge passes over up to as many empty levels that are spread over fewer than ten atoms.", "notes_on_the_results": {"why_null": "Most of this design's stacks have no gap, so charge can cross their interfaces and pin the line-up. The mean barriers are left null, as are those of each stack with no gap."}, "run_times": ["r²SCAN and HSE06 on the channel's crystal in our DFT code (8 atoms): 44 s on 16 vCPUs (Intel Xeon).", "melt, quench and vibrations of the glass with PET-MAD, 6 runs (155 atoms): 3,499 to 4,395 s each on 4 vCPUs (AMD EPYC, Intel Xeon).", "r²SCAN relaxation of the glass in our DFT code, 6 runs (155 atoms): 260 to 1,601 s each on 16 vCPUs (AMD EPYC, Intel Xeon).", "levels of the glass in our DFT code, once with HSE06 and twice with dielectric-dependent PBE0, 6 runs (155 atoms): 581 to 1,586 s each on 16 vCPUs (AMD EPYC, Intel Xeon).", "melt and quench of the insulator on the channel with PET-MAD, 10 runs (289 atoms): 755 to 1,729 s each on 16 vCPUs (AMD EPYC, Intel Xeon).", "r²SCAN relaxation of the stack in our DFT code, 10 runs (289 atoms): 362 to 996 s each on 16 vCPUs (AMD EPYC, Intel Xeon)."]}